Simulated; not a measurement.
{"formula": "GeTa2O6", "space_group": "Cc", "property": "piezoelectric response", "method": {"name": "r²SCAN, from the Berry phases and stresses of strained cells, the Born charges and the vibrations at Γ, at 0 K", "program": "dft", "known_error": "In our tests of r²SCAN on three crystals like wurtzite, d₃₃ was 2 to 20% from the measured one, and a soft crystal's coefficients, or those whose electrons' and atoms' parts largely cancel, can be much further off."}, "notes": ["The coefficients are the independent ones of one domain, in Voigt's notation, with x along a and y in the plane of a and b. e is for a held strain, and d for a free crystal.", "The values leave out spin–orbit coupling.", "The remaining notes are on the crystal's structure and ground state.", "The gap in r²SCAN is typically 20 to 30% too narrow, by our tests."], "structure": {"cell": {"a": 16.9, "b": 4.856, "c": 5.547, "beta": 90.03}, "sites": [["Ge", "4a", 0, 0.1912, 0], ["Ta", "4a", 0.1637, 0.2474, 0.3718], ["Ta", "4a", 0.3268, 0.2544, 0.0341], ["O", "4a", 0.0618, 0.0775, 0.2991], ["O", "4a", 0.1348, 0.4578, 0.6354], ["O", "4a", 0.2103, 0.0627, 0.0495], ["O", "4a", 0.2738, 0.436, 0.3448], ["O", "4a", 0.3502, 0.044, 0.7607], ["O", "4a", 0.4235, 0.4244, 0.0804]], "relaxed_in": "r²SCAN", "starting_structure": "a guess, made by putting other elements into another crystal's structure, and relaxing or resizing it with learned potentials"}, "values": {"largest_longitudinal_e_C_per_m2": 1.55, "largest_longitudinal_d_pC_per_N": 7.2, "largest_shear_d_pC_per_N": 8.7, "size_of_hydrostatic_d_pC_per_N": 6.2, "largest_longitudinal_g_mV_m_per_N": 18.4, "largest_thickness_coupling_k2_percent": 2.7, "largest_shear_thickness_coupling_k2_percent": 3.0, "largest_clamped_film_e31f_C_per_m2": 0.57, "largest_harvesting_figure_GPa": 1.4, "e_C_per_m2": {"e11": 0.81, "e12": 0.46, "e13": 0.64, "e15": 0.34, "e24": 1.04, "e26": 0.16, "e31": 0.45, "e32": 0.43, "e33": 0.88, "e35": 0.44}, "d_pC_per_N": {"d11": 3.0, "d12": 0.0, "d13": 1.7, "d15": 4.8, "d24": 8.6, "d26": 0.6, "d31": 0.8, "d32": -0.1, "d33": 3.3, "d35": 6.6}, "elastic_constants_GPa": {"C11": 218, "C12": 82.8, "C13": 58.3, "C22": 219, "C23": 97.4, "C33": 218, "C44": 119, "C55": 56.9, "C66": 63.9, "C15": 13.2, "C25": 9.5, "C35": 18.2, "C46": 14.6}}, "ground_state": {"method": "r²SCAN", "program": "dft", "energy_above_hull_meV_per_atom": 18, "magnetic_order": "none"}, "notes_on_the_results": {"notes": ["The longitudinal e is largest in size along (x, y, z) = (0.60, 0.31, 0.74), at +1.55 C/m². Of that, −0.15 comes from the electrons with the atoms held, and +1.70 from the atoms' shifts, to which the vibration at 153 cm⁻¹ (45% Ta, 32% O and 23% Ge, by kinetic energy) gives +1.23.", "A plate's most nearly longitudinal thickness vibration has a coupling k² of up to 2.7%, with the plate's normal along (x, y, z) = (0.73, 0.00, 0.69). Along it, the static permittivity with the cell held is 42.2, and the stiffness against stretching is 226 GPa. A shear thickness vibration's k² is up to 3.0%, with the normal along b. Its motion is along (x, y, z) = (0.24, 0.00, 0.97), with an e of 1.05 C/m² in size and a stiffness at zero field of 123 GPa. The static permittivity along that normal is 32.7.", "In a film that its substrate holds in the plane, the transverse coefficient e₃₁,f, which is the charge on its faces for a stretch in the plane, is up to 0.57 C/m² in size, with the film's normal along (x, y, z) = (−0.49, 0.72, 0.49). With that normal, e₃₁,f is −0.57 C/m² for a stretch along (x, y, z) = (−0.15, −0.63, 0.76), against 0.00 for one across that. Of the −0.57, +0.05 comes from the electrons with the atoms held, and −0.62 from the atoms' shifts, to which the vibration at 211 cm⁻¹ (46% O, 35% Ta and 18% Ge, by kinetic energy) gives −0.41. The harvesting figure e₃₁,f²/ε is up to 1.4 GPa, with the normal along (x, y, z) = (−0.64, −0.64, 0.43), where e₃₁,f is 0.56 C/m² in size and the film's relative permittivity is 25.5.", "In size, the largest longitudinal d is 7.2 pC/N, along (x, y, z) = (0.66, 0.00, 0.75). The largest voltage coefficient g of a plate with electrodes on its faces, which is d over the free crystal's permittivity, both along its normal, is 18.4 mV m/N, along (x, y, z) = (0.76, 0.00, 0.65). The largest shear coefficient of any cut is 8.7 pC/N in size, with the field along b, and the shear in a plane that contains the field. The hydrostatic coefficient, which is the polarisation that an equal pressure on all sides gives, is 6.2 pC/N in size."]}, "run_times": {"this_property": ["r²SCAN DFPT Γ-point phonons, permittivity and Born charges with their ground state (18 atoms, 72 k-points, further k-points of its own for the field's response): 71 s on 16 vCPUs (AMD EPYC).", "r²SCAN single point with Berry-phase polarisation, 5 runs (18 atoms, 5×5×5 k-mesh): 65 to 71 s each on 4 vCPUs (AMD EPYC), summing to 5.7 min.", "r²SCAN single point with Berry-phase polarisation, 4 runs (18 atoms, 5×5×5 k-mesh): 36 to 44 s each on 16 vCPUs (AMD EPYC), summing to 2.6 min.", "Together these used 83 vCPU-minutes."]}}